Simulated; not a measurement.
{"formula": "C16H8Br2F4N2", "space_group": "P-1", "property": "relaxed structure and formation energy", "method": {"name": "r²SCAN+rVV10", "program": "dft", "known_error": "On molecular and organic crystals with hydrogen in our tests, none with a Hubbard U, it put 14 formation energies 0.1 eV per atom below their measured enthalpies, and made volumes 5% too small, on average. Its competing phases and elements may have used any of our builds. Put on one zero, their energies agreed within 0.13 meV per atom in nine of ten, but about one magnetic run in fifty ended in another state."}, "notes": ["DFT took every step of the relaxation. No distortion of lower symmetry was looked for, except any that an order of spins or orbitals brings, so the crystal may be unstable against one.", "The hull is built from a list of measured and predicted phases of these elements, in the same method. Most of those were relaxed by a learned potential and then loosely by DFT, which in a few left the potential's cell as it was.", "The formation energy leaves out zero-point energy, which matters with so much hydrogen.", "The cohesive energy is relative to free atoms, and not to free molecules.", "An organic compound can lie far above the hull and still keep, since its bonds change only over high barriers.", "The groups are judged by their atoms' distances, and leave out bonds to metals.", "A label such as C1 counts that element's sites, in the structure's order.", "The formation energy is relative to graphite, H₂ molecules, N₂ molecules, solid Br₂ and F₂ molecules.", "Our list of phases has no other structure of this formula, so none was compared.", "In a crystal of molecules, the gap in r²SCAN+rVV10 was typically 35 to 45% narrower than by G₀W₀ in our tests."], "structure": {"cell": {"a": 6.712, "b": 7.54, "c": 8.591, "alpha": 108.36, "beta": 96.68, "gamma": 108.71}, "sites": [["C", "2i", 0.004, 0.095, 0.3865], ["C", "2i", 0.1074, 0.1117, 0.6676], ["C", "2i", 0.1126, 0.2093, 0.5547], ["C", "2i", 0.2548, 0.6718, 0.1502], ["C", "2i", 0.2634, 0.8059, 0.0691], ["C", "2i", 0.3468, 0.7477, 0.3222], ["C", "2i", 0.3691, 0.0113, 0.1643], ["C", "2i", 0.4497, 0.9564, 0.408], ["H", "2i", 0.1781, 0.5102, 0.0806], ["H", "2i", 0.1928, 0.7541, 0.9354], ["H", "2i", 0.3417, 0.6486, 0.3902], ["H", "2i", 0.3796, 0.1207, 0.1049], ["N", "2i", 0.4625, 0.0863, 0.3289], ["Br", "2i", 0.2681, 0.4869, 0.6224], ["F", "2i", 0.0078, 0.1821, 0.2732], ["F", "2i", 0.2107, 0.2148, 0.8301]], "relaxed_in": "r²SCAN+rVV10", "before_relaxation": {"source": "a measured one from the Crystallography Open Database", "space_group": "P-1", "cell": {"a": 6.893, "b": 7.662, "c": 8.623, "alpha": 108.02, "beta": 97.02, "gamma": 109.56}, "sites": [["C", "2i", 0.0034, 0.0927, 0.387], ["C", "2i", 0.1061, 0.1108, 0.6665], ["C", "2i", 0.1109, 0.2069, 0.5535], ["C", "2i", 0.2597, 0.6757, 0.1501], ["C", "2i", 0.2648, 0.8076, 0.0702], ["C", "2i", 0.3517, 0.7502, 0.3217], ["C", "2i", 0.366, 0.0103, 0.1658], ["C", "2i", 0.4496, 0.9563, 0.4078], ["H", "2i", 0.1939, 0.5357, 0.0882], ["H", "2i", 0.2008, 0.7607, 0.9531], ["H", "2i", 0.3481, 0.6622, 0.3795], ["H", "2i", 0.3696, 0.1009, 0.1107], ["N", "2i", 0.4587, 0.086, 0.3305], ["Br", "2i", 0.2648, 0.4822, 0.6215], ["F", "2i", 0.0059, 0.1794, 0.2733], ["F", "2i", 0.2086, 0.215, 0.8293]]}}, "values": {"formation_energy_eV_per_atom": -0.194, "energy_above_hull_meV_per_atom": 350, "cohesive_energy_eV_per_atom": 5.14, "band_gap_eV": 3.37, "gap_is_direct": false, "least_direct_gap_eV": 3.44, "density_g_per_cm3": 2.03, "volume_Å3_per_atom": 11.85, "magnetic_order": "none", "covalent_groups_of_non_metals_per_formula_unit": {"C6Br2F4": 1, "C10H8N2": 1}, "dimensions_of_bonding": 0, "is_polar": false, "nearest_neighbours_Å": {"C–H": 1.08, "C–F": 1.33, "C–N": 1.33, "C–C": 1.39, "C–Br": 1.87}, "neighbours": {"C1 and C2": "1 F at 1.33 Å and 2 C at 1.39 Å", "C3": "2 C at 1.39 Å (118° apart) and 1 Br at 1.87 Å", "C4, C5 and C6": "1 H at 1.08 Å and 2 C at 1.39 to 1.40 Å (C–C–C 118 to 119°)", "C7": "1 H at 1.09 Å, 1 N at 1.33 Å and 1 C at 1.39 Å (N–C–C 124°)", "C8": "1 N at 1.34 Å and 2 C at 1.40 and 1.48 Å", "H1, H2, H3 and H4": "1 C at 1.08 to 1.09 Å", "N": "2 C at 1.33 and 1.34 Å (118° apart)", "Br": "1 C at 1.87 Å", "F1 and F2": "1 C at 1.33 Å"}, "lowest_mixture_of_other_formulas": [{"formula": "C", "share_of_atoms": 0.493}, {"formula": "NH4(HF)3F", "space_group": "R3c", "share_of_atoms": 0.286, "formation_energy_eV_per_atom": -1.365, "structure_is_from": "the Materials Project"}, {"formula": "NH4Br3", "space_group": "Pnma", "share_of_atoms": 0.167, "formation_energy_eV_per_atom": -0.467, "structure_is_by_analogy": true}, {"formula": "CF4", "space_group": "C2/c", "share_of_atoms": 0.037, "formation_energy_eV_per_atom": -2.036, "structure_is_from": "the Materials Project"}, {"formula": "N2", "space_group": "P4_2/mnm", "share_of_atoms": 0.018, "formation_energy_eV_per_atom": -0.047, "structure_is_from": "the Materials Project"}], "energy_above_that_mixture_meV_per_atom": 350}, "measured": ["Measured at 100 K: a = 6.893 Å, b = 7.662 Å, c = 8.623 Å, α = 108.02°, β = 97.02° and γ = 109.56° (Peloquin et al., CrystEngComm, 2021; COD 7243331). The relaxed volume is 4.0% smaller. In the measured cell, the relaxed fractional coordinates put every atom but H within 0.04 Å of its measured place, and every H within 0.18 Å. A measured place of H is often rough, above all where it was found with X-rays, which hardly see H and put it too near the atom that it is bonded to.", "Measured: volume 12.34 Å³/atom (100 K, diffraction)."], "notes_on_the_results": {"notes": ["The strongest bonds, judged by their lengths, form separate C₁₀H₈N₂ and C₆Br₂F₄ groups, and the shortest contact between those is H–F at 2.38 Å. Between atoms other than H it is N–Br at 3.01 Å.", "No moments survive from a start with parallel spins.", "The band gap is indirect, from the zone-boundary point k = (0, 0, 0.5) to Γ. The least direct gap lies at the zone-boundary point k = (0, 0, 0.5). Here k is in the reciprocal axes of the conventional cell."]}, "run_times": {"relaxation_and_ground_state": ["The learned potential PET-MAD, first guess at the structure, which DFT may not use (32 atoms): 36 s on 4 vCPUs (AMD EPYC).", "r²SCAN+rVV10 single point, 2 runs (32 atoms, spin-polarised): 9 s (3×3×3 k-mesh) and 12 s (36 k-points) on 16 vCPUs (AMD EPYC).", "r²SCAN+rVV10 relaxation, 7 runs (32 atoms): from 6 s (36 k-points, 2 steps) to 20 s (3×3×3 k-mesh, 17 steps) on 16 vCPUs (AMD EPYC), summing to 95 s.", "r²SCAN+rVV10 single point with band energies, 3 runs (32 atoms, 36 k-points): from 7 s (bands at 30 k-points) to 9 s (bands at 38 k-points) on 16 vCPUs (AMD EPYC), summing to 25 s.", "Together these used 40 vCPU-minutes."]}}